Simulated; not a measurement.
{"formula": "LaCoSb2", "space_group": "I4/mmm", "property": "band gap", "method": {"name": "HSE06, without phonons or spin–orbit coupling", "program": "dft", "known_error": "In our tests HSE06 closed several narrow gaps, of up to 0.3 eV, and an optical one of 0.75 eV. A zero can also be false where the real crystal has a lower symmetry."}, "notes": ["The run keeps the crystal's symmetry, so it could miss a gap that needs orbitals or charges to order.", "The remaining notes are on the crystal's structure and ground state.", "r²SCAN puts the magnetic metals Cr, Fe and Co too low in energy beside many of their compounds, so one that has been made can seem unstable, most of all where that element is among its competing phases.", "r²SCAN can give a metal moments that are too large, or that the real one lacks, and can choose the wrong order."], "caution": "The crystal's structure or ground state is in some doubt; see the notes after the results.", "structure": {"cell": {"a": 4.437, "c": 20.13}, "sites": [["La", "4e", 0, 0, 0.1294], ["Co", "4d", 0, 0.5, 0.25], ["Sb", "4c", 0, 0.5, 0], ["Sb", "4e", 0, 0, 0.3135]], "relaxed_in": "r²SCAN", "starting_structure": "a calculated one from the Alexandria database"}, "values": {"band_gap_eV": 0.0}, "ground_state": {"method": "r²SCAN", "program": "dft", "energy_above_hull_meV_per_atom": 95, "band_gap_eV": 0.0, "band_gap_with_spin_orbit_eV": 0.0, "magnetic_order": "antiferromagnetic"}, "notes_on_the_results": {"notes": ["The remaining notes are on the crystal's structure and ground state.", "Another structure of this formula, one from the Materials Project in space group P4/nmm, lies 5 meV per atom below the crystal.", "In its magnetic order, a distortion strains the crystal by up to 0.3% and shifts atoms by up to 0.04 Å, which is averaged out in the structure that is given."]}, "run_times": {"this_property": ["HSE06 single point with band energies (32 atoms, 6 k-points, bands at 13 k-points, spin-polarised): 3.8 min on 32 vCPUs (Intel Xeon).", "HSE06 single point (32 atoms, 6 k-points, spin-polarised): 65 s on 32 vCPUs (AMD EPYC).", "Together these used 2.6 vCPU-hours."]}}